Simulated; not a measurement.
{"formula": "MnSnO3", "space_group": "R3c", "property": "band gap and magnetic moments under pressure", "method": {"name": "r²SCAN+U (U = 1.7 eV on Mn), from cells of slightly less and more volume with the shape and atoms relaxed, at 0 K", "program": "dft", "known_error": "In our tests of r²SCAN on nine mostly stiff crystals without moments, the gap's dE/d ln V was on average 1.0 eV from the measured one and its dE/dP 7 meV per GPa, though a soft crystal's error per GPa can be many times that, and those tests say nothing of a magnet's slopes."}, "notes": ["The slopes leave out spin–orbit coupling, which can change them.", "The remaining notes are on the crystal's structure and ground state.", "In our tests on oxides of divalent Mn or Ni, the gap in r²SCAN with a U was mostly too narrow, by up to 1.8 eV.", "r²SCAN+U can choose the wrong magnetic order, or give one to a crystal that really has none."], "caution": "The crystal's structure or ground state is in some doubt; see the notes after the results.", "structure": {"cell": {"a": 5.393, "c": 14.071}, "sites": [["Mn", "6a", 0, 0, 0], ["Sn", "6a", 0, 0, 0.2186], ["O", "18b", 0.0497, 0.3544, 0.2885]], "relaxed_in": "r²SCAN+U (U = 1.7 eV on Mn)", "starting_structure": "a calculated one from the Materials Cloud three-dimensional crystals database, as copied in the data set Massive Atomic Diversity"}, "values": {"gap_slope_with_pressure_meV_per_GPa": 25.2, "gap_slope_with_log_volume_eV": -4.49, "least_direct_gap_slope_with_log_volume_eV": -4.55, "log_moment_slope_with_log_volume": 0.08, "hydrostatic_bulk_modulus_GPa": 178}, "measured": ["Measured on MnSnO3 (perovskite, Pnma): bulk modulus 196 GPa (powder, isothermal, high-pressure phase, extrapolated to zero pressure, K' assumed 4, diamond anvil cell XRD).", "Measured on MnSnO3 (perovskite structure, Pnma): bulk modulus 196 GPa (powder, isothermal, zero-pressure value from 7-20 GPa data, derivative assumed 4, static compression)."], "ground_state": {"method": "r²SCAN+U", "program": "dft", "energy_above_hull_meV_per_atom": 14, "band_gap_eV": 1.19, "band_gap_with_spin_orbit_eV": 1.19, "magnetic_order": "antiferromagnetic"}, "notes_on_the_results": {"notes": ["With 2% less and more volume (steps of 0.02 in ln V), and the shape and atoms relaxed, in the same magnetic order, the pressure changes by +3.72 and −3.41 GPa, which is a bulk modulus of 178 GPa. Each 1% of volume changes a by 0.27% and c by 0.46%.", "The r²SCAN+U gap changes by +90 meV when squeezed and by −90 meV when stretched, so dE/d ln V is −4.49 eV and dE/dP is 25.2 meV per GPa.", "The least direct gap changes by +91 meV when squeezed and by −91 meV when stretched, so its dE/d ln V is −4.55 eV and its dE/dP is 25.5 meV per GPa.", "The integral of the spin density's size, which is 0.97 μB per atom, changes by −0.16% when squeezed and by +0.15% when stretched, so d ln m/d ln V is 0.08.", "The remaining notes are on the crystal's structure and ground state.", "Another structure of this formula, a measured one (COD 1004021) in space group R-3, lies 12 meV per atom below the crystal."]}, "run_times": {"this_property": ["r²SCAN+U relaxation in a fixed cell, 5 runs (10 atoms, 7×7×7 k-mesh, spin-polarised): from 16 s (3 steps) to 27 s (4 steps) on 16 vCPUs (AMD EPYC), summing to 1.9 min.", "r²SCAN+U single point with band energies, 3 runs (10 atoms, 7×7×7 k-mesh, spin-polarised): from 10 s to 14 s (both of those: bands at 54 k-points) on 16 vCPUs (AMD EPYC), summing to 35 s.", "Together these used 39 vCPU-minutes."]}}